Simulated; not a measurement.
{"material": "amorphous SiO₂/largely crystalline HfO₂ with an oxide layer of 75% Dy and 25% Ge", "family": "dipole layers between amorphous silica and largely crystalline hafnia", "design": {"dopant": "Ge", "codopant": "Dy", "share": 75}, "added_cations_1e14_per_cm2": {"Dy": 5.44, "Ge": 1.81}, "method": "Learned potentials made this structure. NEP89 quenched the two films, and PET-MAD relaxed them, and then, with every mass set to 25 u, melted the middle of the stack at 5000 K, held it at 3200 K for 4.5 ps, cooled it to 1400 K in 9 ps and then to 100 K, and relaxed it. r²SCAN in our DFT code at 500 eV (PAW, Γ point, dipole correction) then relaxed it for up to 12 steps, towards 0.12 eV/Å. Atoms tagged 0 stayed where the potentials put them, and those tagged 2 moved as one body. The undoped stacks' and crystalline oxides' values were calculated beforehand in our DFT code, with the same PAW files. A threshold shift is the vacuum step of a blank, which is the same stack with a layer of HfO₂, less this stack's. The learned potential is poor for open 4f shells, so it melted Y in place of Dy, and only the DFT relaxation tells the two apart. There Dy is trivalent, with its 4f electrons held in the core, so their levels are left out of the gap.", "check_against_measurements": "This method missed its check: for six elements, differences between mean shifts were 0.32 V off, where 0.25 was allowed and predicting no change gives 0.44. That supports a large change's direction, and not its size. The other quantities are unchecked. Measured with Dy alone, in other stacks: about −0.25 V from a 1 nm cap, of which an unknown share reached the interface (Van Elshocht et al., Journal of Vacuum Science and Technology B 27, 209, 2009). No measured shift was compared for Ge.", "limits": "There is no silicon channel, gate metal or fixed charge, and the layer was put at the interface by hand. The potentials have no explicit long-range electrostatics. PET-MAD's energies favour large dipoles more than r²SCAN's do, so it probably exaggerates differences between layers. The slab's free faces can set its gap. The melt's height is fixed by an assumed volume for each oxide, which the added thickness mostly repeats.", "note": "This is one small glass. Its step scatters from glass to glass by 0.6 to 1.2 V, depending on the layer, so only the mean of many is a prediction. A state's shares are as our DFT code divides it among the atoms, and another division would give other shares.", "caution": "Some of these results are doubtful; see the notes after them.", "zero_of_the_shifts": "The blank only adds HfO₂ to HfO₂, which should shift nothing, yet its vacuum step lies 0.26 ± 0.05 V from that of the stack with no layer, for an unknown cause. So the zero of these shifts is unsure by about that much, and those from the blank were mostly more negative than the measured ones.", "threshold_shift_of_all_cells_V": {"mean": -0.312, "standard_error": 0.073, "cells": 125, "mean_from_the_stack_with_no_layer": -0.043}, "r2SCAN": {"vacuum_step_hafnia_less_silica_eV": -1.763, "slab_gap_eV": 3.815, "highest_filled_state_shares": {"Si": 0.03, "O": 0.94, "Hf": 0.0, "Ge": 0.0, "Dy": 0.02}, "lowest_empty_state_shares": {"Si": 0.0, "O": 0.39, "Hf": 0.61, "Ge": 0.0, "Dy": 0.0}, "threshold_shift_V": 1.142, "largest_force_left_eV_per_angstrom": 0.112, "dopants": {"Dy": {"effective_coordination_number": 4.93, "oxygen_bond_angstrom": 2.25, "share_of_its_oxygens_on_Si": 0.46, "share_of_its_oxygens_on_Hf": 0.62}, "Ge": {"effective_coordination_number": 3.92, "oxygen_bond_angstrom": 1.747, "share_of_its_oxygens_on_Si": 0.62, "share_of_its_oxygens_on_Hf": 0.0}}, "Si_O_Si_bridges": 38, "oxygens_on_one_Si": 20, "O_O_bonds": 0}, "structure_from_the_learned_potentials": {"cell_angstrom": [10.5, 10.5, 30.0], "elements": "Si O O Si Si O O O O Si O O O Si O Si O Si O O O O Si O Si Si Si Si O O Si O O O Si Si Si Si O O O O Si O O O Si O O O O O O O O Si O O O O O O O O O Si O Si O Si O Si O O O Hf O O Hf O Hf Hf Hf O O Hf Hf O Hf O O O Hf O Hf O O O O O Hf Hf O O Hf O Hf O O O O O O Hf Hf O O Hf O O O O O Hf O Hf O O O Hf O Hf O O O Hf Hf O O Hf O O O O O O Ge O Ge O Dy Dy Dy O O Dy Dy O O O Dy O O O O", "tags": "011110101110101011011100011100110011010010000101001111111101111000100001212211212121211222211211112122212211112111122122121122222212211212112121111111111111111111111", "positions_angstrom": [[6.169, 8.598, 8.862], [0.877, 10.36, 11.766], [9.763, 3.049, 10.31], [9.905, 9.97, 11.254], [9.059, 4.701, 14.281], [3.147, 6.063, 7.102], [0.374, 5.31, 10.843], [7.966, 6.501, 6.359], [5.585, 8.072, 10.292], [8.818, 10.355, 14.078], [7.581, 3.975, 14.578], [3.481, 0.656, 8.522], [9.818, 4.19, 15.686], [1.668, 5.991, 7.793], [6.219, 7.946, 12.753], [1.436, 3.488, 6.493], [2.763, 8.198, 15.769], [2.363, 10.282, 12.389], [7.749, 8.847, 9.053], [5.897, 1.582, 13.41], [5.299, 1.015, 10.506], [3.051, 5.762, 11.223], [9.06, 3.06, 6.839], [9.16, 4.525, 7.483], [2.323, 1.757, 8.71], [10.49, 3.902, 11.5], [4.2, 5.308, 12.215], [1.596, 6.393, 10.895], [2.502, 4.258, 5.48], [5.231, 5.897, 5.702], [8.722, 7.778, 9.784], [9.605, 4.134, 12.861], [0.892, 1.212, 9.231], [1.892, 6.64, 9.272], [6.343, 7.088, 11.358], [3.904, 3.885, 17.796], [6.396, 6.218, 6.846], [0.073, 0.104, 16.348], [6.425, 4.864, 7.784], [9.197, 1.808, 7.872], [8.928, 9.805, 12.548], [5.918, 7.503, 7.702], [6.14, 3.351, 7.206], [2.119, 2.193, 7.157], [5.834, 2.175, 8.276], [2.872, 2.736, 9.935], [3.899, 4.96, 6.13], [3.484, 9.336, 11.812], [10.445, 3.09, 5.899], [4.702, 3.563, 6.457], [0.59, 6.054, 18.454], [3.059, 1.279, 12.276], [1.258, 7.308, 12.187], [1.345, 3.18, 12.017], [5.66, 5.646, 11.563], [2.847, 2.737, 11.582], [3.964, 3.704, 12.299], [9.202, 0.55, 10.273], [7.493, 2.953, 6.324], [8.647, 1.469, 14.09], [7.879, 6.952, 10.918], [9.946, 8.556, 10.467], [9.151, 6.314, 14.382], [9.209, 6.753, 8.69], [0.376, 6.528, 6.872], [5.028, 0.92, 8.941], [7.69, 9.527, 14.851], [9.854, 1.72, 9.355], [5.696, 10.062, 8.441], [9.309, 6.097, 7.242], [1.32, 4.409, 7.853], [3.3, 9.621, 15.188], [7.333, 10.087, 22.702], [8.837, 3.615, 20.874], [2.079, 2.351, 24.468], [5.583, 3.723, 22.992], [10.382, 7.883, 16.265], [1.355, 9.87, 17.115], [3.835, 6.306, 24.095], [0.398, 8.495, 19.07], [2.083, 3.721, 22.995], [3.512, 6.722, 20.495], [9.082, 8.973, 22.995], [3.598, 0.394, 16.154], [5.585, 5.161, 24.518], [7.323, 1.532, 20.592], [0.056, 6.994, 20.344], [7.331, 7.561, 22.511], [0.335, 6.308, 24.095], [0.33, 7.56, 22.51], [9.082, 7.602, 24.468], [5.547, 8.811, 20.925], [2.324, 1.185, 17.576], [5.584, 10.411, 24.518], [0.737, 4.557, 17.11], [0.583, 1.109, 19.004], [8.619, 6.317, 20.26], [9.303, 1.063, 20.714], [2.08, 7.601, 24.47], [9.236, 10.38, 17.274], [2.082, 8.972, 22.996], [7.334, 6.308, 24.094], [3.827, 7.56, 22.512], [3.348, 7.21, 18.571], [0.333, 1.058, 24.093], [0.333, 10.086, 22.704], [9.674, 10.156, 19.27], [7.278, 2.432, 18.863], [2.573, 8.678, 20.798], [5.78, 3.579, 20.897], [0.329, 2.31, 22.508], [6.825, 1.937, 16.13], [10.016, 3.551, 18.447], [0.1, 2.634, 20.224], [7.26, 4.806, 20.006], [9.083, 10.411, 24.518], [3.826, 2.31, 22.509], [4.029, 9.928, 20.123], [0.334, 4.837, 22.705], [2.083, 10.41, 24.519], [1.984, 3.256, 20.847], [5.58, 2.353, 24.464], [1.774, 6.057, 20.843], [3.916, 2.67, 20.352], [2.086, 5.16, 24.52], [3.833, 1.059, 24.093], [9.08, 2.353, 24.464], [3.833, 4.836, 22.705], [5.58, 7.602, 24.466], [9.083, 3.724, 22.992], [4.456, 2.358, 18.121], [7.334, 1.059, 24.091], [3.832, 10.086, 22.705], [9.138, 8.737, 20.831], [0.708, 1.599, 16.365], [5.582, 8.974, 22.994], [1.517, 7.673, 17.422], [7.328, 2.312, 22.508], [5.852, 6.376, 20.048], [7.27, 8.067, 20.114], [9.084, 5.161, 24.518], [7.169, 5.052, 18.06], [7.334, 4.838, 22.702], [3.845, 4.52, 19.314], [5.326, 1.032, 20.5], [4.687, 9.654, 18.346], [7.081, 2.226, 14.406], [7.504, 10.237, 19.448], [5.238, 7.494, 14.174], [4.699, 9.181, 14.42], [5.346, 10.357, 12.207], [5.404, 6.614, 17.674], [6.034, 0.712, 17.757], [10.253, 10.081, 14.827], [2.92, 1.036, 19.601], [0.923, 7.332, 14.338], [8.15, 3.423, 17.092], [4.159, 6.194, 13.623], [1.577, 5.973, 16.01], [2.215, 9.952, 14.004], [8.248, 7.856, 16.068], [7.288, 7.89, 18.119], [6.126, 7.075, 15.589], [4.597, 4.82, 16.759], [2.359, 3.366, 17.412]]}, "structure_after_r2SCAN": {"cell_angstrom": [10.5, 10.5, 30.0], "elements": "Si O O Si Si O O O O Si O O O Si O Si O Si O O O O Si O Si Si Si Si O O Si O O O Si Si Si Si O O O O Si O O O Si O O O O O O O O Si O O O O O O O O O Si O Si O Si O Si O O O Hf O O Hf O Hf Hf Hf O O Hf Hf O Hf O O O Hf O Hf O O O O O Hf Hf O O Hf O Hf O O O O O O Hf Hf O O Hf O O O O O Hf O Hf O O O Hf O Hf O O O Hf Hf O O Hf O O O O O O Ge O Ge O Dy Dy Dy O O Dy Dy O O O Dy O O O O", "tags": "011110101110101011011100011100110011010010000101001111111101111000100001212211212121211222211211112122212211112111122122121122222212211212112121111111111111111111111", "positions_angstrom": [[6.169, 8.598, 8.862], [0.674, 10.361, 11.878], [9.735, 3.062, 10.246], [9.769, 9.954, 11.234], [8.844, 4.459, 14.175], [3.147, 6.063, 7.102], [0.296, 5.318, 10.823], [7.966, 6.501, 6.359], [5.58, 8.094, 10.304], [8.572, 10.113, 13.958], [7.382, 3.709, 14.402], [3.481, 0.656, 8.522], [9.619, 3.899, 15.542], [1.668, 5.991, 7.793], [6.162, 7.782, 12.716], [1.436, 3.488, 6.493], [2.596, 7.865, 15.539], [2.203, 10.254, 12.389], [7.749, 8.847, 9.053], [5.722, 1.317, 13.257], [5.24, 0.976, 10.509], [2.968, 5.623, 11.194], [9.06, 3.06, 6.839], [9.16, 4.525, 7.483], [2.323, 1.757, 8.71], [10.446, 3.886, 11.445], [4.171, 5.181, 12.119], [1.562, 6.355, 10.866], [2.502, 4.258, 5.48], [5.231, 5.897, 5.702], [8.706, 7.761, 9.777], [9.5, 3.995, 12.77], [0.892, 1.212, 9.231], [1.892, 6.64, 9.272], [6.311, 6.996, 11.298], [3.736, 3.507, 17.672], [6.396, 6.218, 6.846], [-0.109, -0.347, 16.141], [6.425, 4.864, 7.784], [9.197, 1.808, 7.872], [8.628, 9.724, 12.384], [5.918, 7.503, 7.702], [6.14, 3.351, 7.206], [2.119, 2.193, 7.157], [5.834, 2.175, 8.276], [2.858, 2.752, 9.908], [3.899, 4.96, 6.13], [3.273, 9.288, 11.738], [10.445, 3.09, 5.899], [4.702, 3.563, 6.457], [0.426, 5.64, 18.229], [2.902, 1.229, 12.216], [1.232, 7.279, 12.138], [1.314, 3.214, 11.983], [5.592, 5.566, 11.401], [2.793, 2.691, 11.548], [3.967, 3.587, 12.251], [9.154, 0.561, 10.238], [7.493, 2.953, 6.324], [8.481, 1.227, 14.106], [7.849, 6.898, 10.87], [9.924, 8.549, 10.448], [8.938, 6.068, 14.296], [9.209, 6.753, 8.69], [0.376, 6.528, 6.872], [5.028, 0.92, 8.941], [7.43, 9.316, 14.736], [9.854, 1.72, 9.355], [5.696, 10.062, 8.441], [9.309, 6.097, 7.242], [1.32, 4.409, 7.853], [3.153, 9.333, 15.096], [7.178, 9.456, 22.485], [8.656, 3.032, 20.666], [1.924, 1.72, 24.251], [5.428, 3.092, 22.775], [10.291, 7.514, 16.11], [1.222, 9.485, 16.872], [3.68, 5.676, 23.878], [0.308, 8.041, 18.882], [1.928, 3.09, 22.778], [3.339, 6.058, 20.297], [8.927, 8.342, 22.778], [3.533, -0.008, 16.195], [5.431, 4.53, 24.302], [7.145, 0.927, 20.349], [-0.079, 6.478, 20.113], [7.176, 6.93, 22.294], [0.18, 5.677, 23.878], [0.175, 6.929, 22.294], [8.928, 6.972, 24.251], [5.396, 8.237, 20.721], [2.072, 0.829, 17.397], [5.43, 9.78, 24.301], [0.579, 4.163, 16.916], [0.422, 0.596, 18.804], [8.502, 5.754, 20.08], [9.142, 0.514, 20.511], [1.925, 6.97, 24.253], [9.078, 9.832, 17.08], [1.927, 8.341, 22.779], [7.18, 5.677, 23.877], [3.673, 6.929, 22.295], [3.19, 6.724, 18.42], [0.178, 0.428, 23.876], [0.178, 9.455, 22.488], [9.512, 9.615, 19.088], [7.166, 1.77, 18.6], [2.431, 8.077, 20.6], [5.638, 2.94, 20.666], [0.174, 1.679, 22.292], [6.54, 1.627, 15.956], [9.931, 3.079, 18.272], [-0.075, 2.091, 20.027], [7.109, 4.276, 19.829], [8.928, 9.78, 24.301], [3.671, 1.679, 22.292], [3.91, 9.217, 19.757], [0.18, 4.206, 22.488], [1.929, 9.779, 24.302], [1.846, 2.595, 20.612], [5.425, 1.722, 24.247], [1.575, 5.451, 20.619], [3.774, 2.042, 20.124], [1.931, 4.529, 24.303], [3.678, 0.428, 23.876], [8.925, 1.722, 24.247], [3.678, 4.205, 22.488], [5.426, 6.971, 24.249], [8.928, 3.093, 22.776], [4.299, 1.984, 17.979], [7.179, 0.428, 23.874], [3.677, 9.455, 22.488], [9.027, 8.169, 20.635], [0.418, 1.188, 16.187], [5.427, 8.343, 22.777], [1.414, 7.264, 17.229], [7.174, 1.681, 22.291], [5.726, 5.832, 19.854], [7.155, 7.52, 19.937], [8.929, 4.53, 24.301], [7.028, 4.468, 17.901], [7.179, 4.208, 22.486], [3.642, 4.038, 19.23], [5.148, 0.393, 20.154], [4.772, 8.864, 18.06], [6.874, 1.97, 14.264], [7.38, 9.626, 19.295], [5.165, 7.31, 14.105], [4.553, 8.954, 14.317], [5.223, 10.107, 12.065], [5.312, 6.266, 17.514], [5.721, 0.291, 17.476], [10.012, 9.657, 14.623], [2.832, 0.375, 19.259], [0.734, 6.915, 14.212], [8.06, 2.886, 16.931], [4.13, 6.01, 13.539], [1.468, 5.57, 15.831], [2.129, 9.957, 14.01], [8.152, 7.65, 15.938], [7.319, 7.303, 17.971], [6.04, 6.841, 15.5], [4.416, 4.485, 16.673], [2.206, 2.976, 17.225]]}, "notes_on_the_results": {"known_limit": "Where our DFT code holds a lanthanide's 4f shell in the core, it uses pslibrary's PAW files with an added f projector. That projector was set by agreement with VASP, so a repeat in VASP isn't wholly independent. "}, "run_times": ["melt and quench of 2 cells with the learned potential PET-MAD, 64 runs (165 atoms): 2,456 to 5,057 s each on 4 vCPUs (AMD EPYC, Intel Xeon).", "r²SCAN relaxation in our DFT code, 128 runs (165 atoms): 150 to 1,393 s each on 16 vCPUs (AMD EPYC, Intel Xeon).", "HSE06 single point in our DFT code, 3 runs (165 atoms): 461 to 1,679 s each on 16 vCPUs (AMD EPYC, Intel Xeon)."]}